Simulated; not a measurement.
{"formula": "Na3MgIn3Br8", "space_group": "R-3m", "property": "band gap", "method": {"name": "HSE06, without phonons or spin–orbit coupling, but for the values that name the coupling", "program": "dft", "known_error": "In our tests on 31 oxides and halides of Zn, Cd, Ga, In, Ge, Sn or Sb, HSE06's gap was nearly always narrower than the measured one, by 0.55 eV on average."}, "notes": ["Coordinates of k are in the reciprocal axes of the conventional cell."], "values": {"band_gap_eV": 2.85, "gap_type": "indirect", "valence_top_at": "zone-boundary point k = (0, 0, 1.5)", "conduction_bottom_at": "Γ", "least_direct_gap_eV": 3.45, "least_direct_gap_at": "zone-boundary point k = (0, 0, 1.5)", "band_gap_with_spin_orbit_eV": 2.82}, "structure": {"cell": {"a": 8.378, "c": 23.089}, "sites": [["Na", "9d", 0.5, 0, 0.5], ["Mg", "3b", 0, 0, 0.5], ["In", "9e", 0.5, 0, 0], ["Br", "6c", 0, 0, 0.238], ["Br", "18h", 0.1538, 0.8462, 0.5667]], "relaxed_in": "r²SCAN+rVV10", "starting_structure": "a calculated one from the Alexandria database"}, "ground_state": {"method": "r²SCAN+rVV10", "program": "dft", "energy_above_hull_meV_per_atom": 51, "band_gap_eV": 2.39, "magnetic_order": "none"}, "notes_on_the_results": {"notes": ["The gap with spin–orbit coupling is HSE06's, less the 0.03 eV that the coupling takes from the gap in r²SCAN on this structure."]}, "run_times": {"this_property": ["HSE06 single point with band energies (15 atoms, 25 k-points, bands at 3 k-points): 32 s on 16 vCPUs (Intel Xeon).", "r²SCAN single point, 2 runs (15 atoms): 11 s (25 k-points) and 20 s (108 k-points) on 4 vCPUs (Intel Xeon).", "r²SCAN single point with band energies (15 atoms, 25 k-points, bands at 36 k-points): 8 s on 16 vCPUs (Intel Xeon).", "r²SCAN single point with band energies (15 atoms, 25 k-points, bands at 24 k-points): 24 s on 4 vCPUs (Intel Xeon).", "r²SCAN+SOC single point with band energies (15 atoms, 25 k-points, with a search for the band edges over many further k-points): 18 s on 16 vCPUs (Intel Xeon).", "Together these used 19 vCPU-minutes.", "Of these, the runs added for a study of the band edges with spin–orbit coupling (methods run: r²SCAN, r²SCAN+SOC) used 11 vCPU-minutes.", "A calculation may also rest on runs that weren't added for it."]}}